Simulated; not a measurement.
{"what": "Modifying a surface, as before an etch: O replaced by 2 Br, on bare tetragonal SrTiO₃(001), SrO-ended", "coverage": "1 exchange in the cell, which is 0.8 per nm², or 1/4 for each (1×1) cell of the unreconstructed face (a tetragonal cell, with twice the cubic one's area)", "series": "The coverage changes, through 1, 3 and 6 in the cell.", "method": "Plane-wave PAW DFT in our DFT code, with a smooth cutoff centred on 570 eV, a Γ-centred 2×2 mesh, a dipole correction, and Gaussian smearing of 0.02 eV, extrapolated to zero. Slabs and gases were relaxed in r²SCAN+rVV10. RPBE, rev-vdW-DF2 and HSE06 are single points on the r²SCAN+rVV10 structures and lattice, and of those only rev-vdW-DF2 has dispersion. The cell keeps the untreated lattice, so a modified layer can be strained. Energies have no zero-point, thermal or spin–orbit terms, and none is a barrier. Each slab's energy had a search for lower electronic states, spin-polarised ones included (a lighter one in HSE06). Each gas is the lowest of a few shapes, in each functional's own lowest spin, which needn't be the measured ground state.", "starting_surface": "Sr₂₄Ti₁₆O₅₆, over 121.1 Å². The slab was cut from the bulk crystal, with 5 planes, of which the lowest 2 are held. Its back is bare and relaxed. This slab is the plain cut of the crystal's low-temperature form, and leaves out any reconstruction of the real face.", "search": "Basin hopping with short anneals, on the learned potentials PET-MAD-XS and PET-MAD-S (1.6), which have no spin, tried 5,067 structures, with the added atoms on the surface, in its bonds and beneath it. The lowest structures with other added elements were also tried here, first on a learned potential. The surface's own atoms could move, but none was added or lost beyond the exchange, which fixes only the net composition. A structure didn't count if a molecule had come off, if two like added atoms had bonded, if one lay among the held atoms, or if it stood over 6 Å above the starting top. DFT calculated 5 of them and relaxed 4, with PET-MAD-S choosing the optimiser's steps. The lowest in this cell needn't be the real surface's form, nor one that it can reach.", "known_errors": "This surface's values haven't been checked against measurements. On elemental metals, r²SCAN+rVV10 overbound 14 measured adatoms by a mean 12% of their bonds (0.41 eV), and RPBE erred by 5%. Against nine measured enthalpies of reactions among main-group gases, the bare electronic energies were off by a mean 2% (0.16 eV) in r²SCAN+rVV10, 8% in RPBE, 5% in rev-vdW-DF2 and 2% in HSE06. Against four of tungsten's fluorides, which also lack spin–orbit coupling, r²SCAN+rVV10 overbound by a mean 7% (0.9 eV). Removal energies haven't been checked against measurements, and aren't etch rates. They can jump by several eV between coverages, with how well the hole heals. Of about 1,600 whose remaining atoms another calculation also reached, a fifth were over 10% lower with the rest in its lowest known form. RPBE's removal energies can be far below the others'. In one test each on Si, TiN and HfO₂, relaxing the slabs in RPBE at its own volume raised them by 1, 5 and 19% (up to 0.65 eV), which closed under a fifth of that difference. A second search, twice as hard and from another seed, ended over 0.05 eV a cell above or below the first in 3 of 78 plain overlayers, and in 33 of 76 rebuilt layers. Those 33 differed by a median 3% of the mean reaction energy (0.04 eV), and four by over 10%. On the same structures and one k-point, VASP differed from our DFT code by a mean 0.7% in both 173 reaction energies (0.01 eV) and 100 removal energies (0.03 eV).", "lowest_structure_in_r²SCAN+rVV10": "The added atoms lie on the surface, and break none of its back bonds.", "reaction_energies_eV (negative is downhill)": [{"reaction": "O(surface) + 2 HBr(g) → 2 Br(surface) + H₂O(g)", "mean_from_the_starting_surface": {"r²SCAN+rVV10": -3.92, "RPBE": -3.57, "rev-vdW-DF2": -3.6, "HSE06": -3.83}, "methods_on_its_sign": "they agree"}, {"reaction": "O(surface) + Br₂(g) → 2 Br(surface) + 1/2 O₂(g)", "mean_from_the_starting_surface": {"r²SCAN+rVV10": -2.48, "RPBE": -2.16, "rev-vdW-DF2": -2.06, "HSE06": -2.31}, "methods_on_its_sign": "they agree"}], "taking_off_an_atom": {"about": "The energy to take one atom of the surface into the gas, alone or with ligands from within 5 Å. PET-MAD-S ranked up to 12 unlike atoms that have enough within that reach, mostly with only their own and the nearest others, and DFT relaxed what the easiest of those left behind. That had no further search, so each value is an upper bound on its reaction's energy in this cell. A lone atom was taken from a modified site. Bonds and moves are net changes, since a like atom can drop into the hole. Only these products were tried.", "from_this_surface": [{"leaves_as": "SrBr₂(g)", "its_unpaired_electrons_in_r²SCAN+rVV10": 0, "energy_eV": {"r²SCAN+rVV10": 6.19, "RPBE": 4.32, "rev-vdW-DF2": 5.68, "HSE06": 5.2}, "methods_on_the_sign": "they agree", "bonds_cut": {"Sr–O": 4, "Sr–Br": 5}, "net_bonds_gained_by_the_rest": {"Sr–O": 1}, "its_ligands": "It had 1 of its 2 ligands, and took 1 from other atoms.", "atoms_tried": 2, "largest_move_of_the_rest_Å": 0.36}]}, "the_modified_layer": {"about": "All in r²SCAN+rVV10, as means over each group. For the surface's own atoms, two numbers are the values before and after the modification. Bonds are judged by distance. A back bond joins two of the starting surface's atoms, other than H and terminal groups, and counts as broken once it's 25% longer or another atom has gone into it. ICOHP (more negative for a stronger covalent bond, and not a bond energy) and the bond order ICOBI come from our DFT code's own, still provisional projection, and compare only between bonds of the same elements. Bader's charges are left out where their basins are in doubt. Löwdin's depend on the projection, and show only trends.", "added_atoms": [{"atoms": "1 Br, bonded to 4 Sr", "height_over_those_Å": 1.34, "Bader_charge_e": -0.82, "Löwdin_charge_e": -0.68, "Br–Sr": {"length_Å": 3.213, "ICOHP_eV": -0.72, "ICOBI": 0.1}}, {"atoms": "1 Br, bonded to 2 Sr", "height_over_those_Å": 2.47, "Bader_charge_e": -0.84, "Löwdin_charge_e": -0.76, "Br–Sr": {"length_Å": 3.093, "range_Å": [3.06, 3.13], "ICOHP_eV": -1.1, "ICOBI": 0.18}}], "lowest_and_highest_added_atom_over_the_starting_top_Å": [1.27, 2.5], "mean_distance_to_the_nearest_like_added_atom_Å": {"Br": 4.79}, "the_surface's_atoms": [{"atoms": "4 Sr, bonded to 1 Br of the added atoms", "rise_Å": 0.11, "Bader_charge_e": [1.61, 1.61], "change_of_Löwdin_charge_e": -0.01, "back_bonds_an_atom": {"before": 6.5, "kept": 6.0, "lost_in_the_exchange": 0.5, "new": {"O": 1.0}}, "kept_back_bonds": {"to": "O", "length_Å": [2.667, 2.713], "ICOHP_eV": [-0.62, -0.58], "ICOBI": [0.087, 0.078]}}, {"atoms": "1 Sr, bonded to 2 Br of the added atoms", "rise_Å": 0.26, "Bader_charge_e": [1.61, 1.62], "change_of_Löwdin_charge_e": -0.03, "back_bonds_an_atom": {"before": 7.0, "kept": 7.0}, "kept_back_bonds": {"to": "O", "length_Å": [2.681, 2.769], "ICOHP_eV": [-0.64, -0.54], "ICOBI": [0.091, 0.073]}}], "broken_back_bonds_in_the_cell": 0}, "levels_eV": {"about": "The edges are the highest filled and lowest empty levels on the mesh, from the vacuum over the top face. The whole slab's are often states of its untreated back, so the upper half's take only levels with a third or more of their weight above about the starting slab's middle, and can jump by 1 eV or more as a level crosses that share. They are a thin slab's, which may be surface states, and aren't the bulk's ionisation energy or electron affinity.", "edges": {"r²SCAN+rVV10": {"before": {"whole_slab": [-4.13, -1.73], "upper_half": [-4.13, -1.73]}, "after": {"whole_slab": [-5.74, -3.56], "upper_half": [-5.74, -3.4]}}, "HSE06": {"before": {"whole_slab": [-4.77, -1.25], "upper_half": [-4.77, -1.25]}, "after": {"whole_slab": [-6.25, -3.13], "upper_half": [-6.25, -2.94]}}}, "rise_of_the_vacuum_level_over_the_held_atoms'_potential": {"r²SCAN+rVV10": 1.86, "RPBE": 1.81, "rev-vdW-DF2": 1.76, "HSE06": 1.92}}, "other_structures": {"others_that_r²SCAN+rVV10_relaxed_to_within_0.01_to_0.2_eV_a_cell": 1}, "structure": {"about": "Relaxed in r²SCAN+rVV10, in Cartesian Å, and without its 40 deepest atoms.", "cell": [[11.005, 0.0, 0.0], [0.0, 11.005, 0.0], [0.0, 0.0, 27.0]], "added": ["Br 4.23 7.13 12.34", "Br 2.73 2.75 11.11"], "others": ["Sr 2.82 5.75 9.90", "Sr 5.58 8.24 9.84", "O 5.57 10.94 9.84", "O 10.95 5.56 9.84", "O 8.25 2.76 9.82", "O 10.94 10.94 9.82", "O 8.25 8.27 9.80", "O 5.71 5.41 9.79", "O 2.54 8.36 9.77", "Sr 2.74 10.87 9.74", "Sr 5.65 2.78 9.72", "Sr 10.87 2.74 9.70", "Sr 8.27 5.54 9.68", "Sr 10.97 8.28 9.67", "Sr 8.26 10.98 9.65", "O 3.98 4.20 8.07", "O 4.17 1.51 8.07", "O 1.49 1.33 8.06", "O 1.30 3.99 8.03", "O 4.22 6.98 8.01", "Ti 5.51 10.99 7.97", "Ti 0.04 5.51 7.97", "Ti 5.51 5.50 7.96", "Ti 2.75 8.26 7.93", "Ti 0.01 11.00 7.93", "Ti 8.25 2.76 7.90", "Ti 8.25 8.25 7.90", "O 4.02 9.73 7.89", "O 6.95 1.30 7.88", "O 9.55 4.21 7.88", "O 9.71 1.46 7.87", "O 1.48 6.77 7.87", "O 9.72 6.96 7.85", "O 6.79 9.55 7.84", "O 6.97 6.79 7.84", "O 9.54 9.72 7.83", "O 6.79 4.01 7.80", "O 1.27 9.57 7.79", "Ti 2.76 2.77 7.75", "O 2.76 2.75 5.96", "Sr 5.51 8.25 5.95", "Sr 2.76 5.58 5.94", "Sr 8.27 5.51 5.94", "Sr 8.25 11.00 5.93", "Sr 2.75 10.93 5.93", "O 5.45 0.05 5.93", "O 5.43 5.49 5.93", "Sr 10.99 8.24 5.93", "Sr 10.93 2.77 5.92", "O 0.03 5.46 5.92", "Sr 5.57 2.74 5.92", "O 0.03 0.07 5.91", "O 2.77 8.23 5.91", "O 8.27 2.73 5.90", "O 8.25 8.25 5.89"]}, "run_times": ["r²SCAN+rVV10 relaxation of the starting surface in our DFT code, with other functionals' single points (96 atoms): 449 s on 16 vCPUs (AMD EPYC).", "r²SCAN+rVV10 relaxations of a gas in our DFT code, with other functionals' single points, 5 runs (2 to 3 atoms): 143 to 800 s each on 8 vCPUs (AMD EPYC, AMD EPYC 9755).", "relaxations with the treatment undone, on the learned potential PET-MAD-S (1.6): 138 s on 16 vCPUs (AMD EPYC).", "HSE06 single points in our DFT code, from r²SCAN+rVV10's states (96 atoms): 1,074 s on 32 vCPUs (Intel Xeon).", "basin hopping on the learned potentials PET-MAD-XS and PET-MAD-S (1.6), 2 runs (97 atoms): 831 to 1,383 s each on 16 vCPUs (AMD EPYC, Intel Xeon).", "r²SCAN+rVV10 relaxations of a coverage's candidates in our DFT code, with other functionals' single points, 2 runs (97 atoms): 885 to 1,100 s each on 16 vCPUs (AMD EPYC, AMD EPYC 9755).", "relaxations with a learned potential, and not DFT (97 atoms): 2 s on one shared H100.", "r²SCAN+rVV10 relaxations of the surfaces that products leave behind, in our DFT code, with other functionals' single points (94 atoms): 441 s on 16 vCPUs (AMD EPYC).", "HSE06 single points in our DFT code, from r²SCAN+rVV10's states (97 atoms): 79 s on one H100."]}